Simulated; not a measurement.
{"title": "A matched pair for the selective deposition of Ru: Ru(tmm)(CO)₃, with benzaldehyde as the inhibitor, on Ru(0001) and on SiO₂", "precursor": "Ru(tmm)(CO)₃ [tricarbonyl(trimethylenemethane)ruthenium]", "inhibitor": "benzaldehyde", "co-reactant": "H₂ [hydrogen]", "series": ["Selective deposition: Ru(tmm)(CO)₃ [tricarbonyl(trimethylenemethane)ruthenium], after each inhibitor, on two surfaces. The first is bare Ru(0001), and the second is amorphous SiO₂ with 4.1 OH per nm²"], "method": "Plane-wave PAW DFT, on periodic slabs. Learned potentials quenched any glass and proposed the poses and paths, and r²SCAN+rVV10 refined the lowest, so it gives the structures, bond lengths and charges. The other functionals' energies are single points on those structures, with hybrids only where the slab has a gap. A lower pose or path may exist, and only a few sorts of first reaction were searched. On a layer those were up to three sorts at what is left of the surface, and one attack on the inhibitor.", "known_errors": "Such calculations failed our test of whether they predict a measured selectivity. A kinetic rule, which we fixed beforehand, turned their energies into a call of growth on one surface, on the other, or with no selectivity. It was right for 22 of 50 published cases (44%), where always saying “no selectivity” is right for 25. Of the 25 selective cases it got 6 and had 3 backwards, and it called 9 of the other 25 selective. Where all the functionals agreed it was right for 19 of 38. On 24 further cases it got 11, as does that same guess. This tests the slabs, the energies and that rule together, and says nothing of any one energy's accuracy. The simpler comparisons of rates that are given here weren't tested themselves, and neither they nor the methods' agreement should be read as a forecast of whether or where a film grows. Each surface is one small, ideal patch, which is taken to stay as it is. A rate is that of the most reactive site that was found, however scarce, so a face with few such sites can seem as reactive as one with many. Steps, grain boundaries, dirt, later reactions, the precursor's decomposition in the gas and the growth of nuclei are left out, so a ratio of first steps' rates isn't a film's selectivity. This method's transition states missed our check against measurements: r²SCAN+rVV10 put 18 of 19, mostly of small molecules on silicon and metals, lower against the gas than experiments do, and was off by 0.38 eV on average (76% of their mean size, or 3.7 decades in a rate at 250 °C), and rev-vdW-DF2 by 0.30 eV (59%). A second check judged r²SCAN+rVV10's mean errors by pass marks that we fixed beforehand. Its measurements are mostly of small molecules, and its desorptions mostly of weakly bound ones, near 200 K. The 55 free-energy barriers to desorption from metals were 22% off, mostly too high, which passes, but is no better than guessing one value for all (rev-vdW-DF2 was 30% off, mostly too low, and misses). Without Au and Ag r²SCAN+rVV10's error is 32%, which would miss. The 31 on bare oxides and graphite were 18% off, which passes (rev-vdW-DF2 was 29% off, and misses). The 20 prefactors of desorption were 1.5 decades off, mostly too high, which only just passes, but is no better than guessing one value for all. The 16 free-energy barriers to a first reaction on metals were 26% off, mostly too low, which misses (rev-vdW-DF2 was 26% off, mostly too low, and misses). The 14 free-energy barriers to a layer's decomposition on metals were 51% off, mostly too high, which misses, and is no better than guessing one value for all (rev-vdW-DF2 was 50% off, and misses). The worst was four times too high, in a perfect layer that left its fragments no free site, and 3 more layers gave no value. The 10 chances that a precursor reacts at a collision were 4.2 decades off, too high in 8, which misses, and is no better than guessing one value for all (rev-vdW-DF2 was 4.0 decades off, too high in 8, and misses). About half of those references are our estimates from the dose that saturates a face, whereas the calculation is for its best site. The 12 chances that H₂ or CH₄ reacts at a collision with a metal were 1.6 decades off, too high in 12, which passes (rev-vdW-DF2 was 1.0 decades off, too high in 10, and passes). The 43 full layers' densities were 27% off, which misses. On metals the outcome was right for 42 of 43 molecules that react on heating, and 18 of 27 that leave whole, which misses. Another 5 of its slowest cases hadn't ended. No rate was checked for a precursor of Mo, Ru or Hf, on a native oxide, or for any precursor on a layer. The SiO₂ slab isn't in its lowest form. The values here count from the slab as it was prepared, unless they say otherwise.", "definitions": "Energies are electronic ones, in eV, with no zero-point term. A binding energy, a top and a reaction energy count from the surface and the molecule apart, and are negative where they lie lower. A reaction's top is its highest saddle, or what stands in for one, and its products may lie higher still. Its barrier is that top above the whole molecule's bound state, as it's given. No barrier was searched between that state and the gas or a path's start, so the desorption barrier is taken as the binding's size. A reaction's values are those of the site where its path was followed, and its product may lie lower at another. A table of the fastest reaction's rates takes each method's own fastest at each temperature. But on a layer each reaction's way in from the gas was followed too, and gives the top where it's the harder step. A layer's loss counts from the intact layer, with any co-reactant apart. It's that of one of the better-held molecules, so a weaker one may go sooner, and the last ones later. A method that has no value for it is given r²SCAN+rVV10's in the fates. Those and the uptakes are a freshly dosed layer's, before any co-reactant. A star marks what is bound to the surface, and ·H a molecule or ligand that has taken up a hydrogen.", "rates": {"about": "Rates are by transition-state theory, from each named method's energies on r²SCAN+rVV10's structures, with a value for each temperature. The spread is the range of the methods' logarithms. rev-vdW-DF2 and optB88-vdW are close kin, so their agreement shows little. Gases are ideal, with their translation, rigid rotation, symmetry number and spin. Calculated vibrations are r²SCAN+rVV10's harmonic ones, of the whole molecule and of the surface's light atoms that it engages. A small imaginary one counts as real, and any under 50 cm⁻¹ is raised to that. Estimated vibrations come from a rule of ours, which turns a gas's rigid motions into soft vibrations and is fitted to calculated ones, so their prefactors are only typical ones. On 919 calculated states, most of them outside that fit, it misses the free energy's thermal part by 12% on average (about 13-fold in a rate at 280 °C), and by far more with bulky ligands, so it's shifted to match a like calculated state where there is one. For a bulky precursor that is bonded or reacting on an insulator's layer, that shift instead comes from fits of ours to how tightly its structure is held, made on about 4,000 calculated states. With each face left out in turn, they miss those states' thermal part by 5% on average (about threefold in a rate at 250 °C). They're less sure in the most crowded states, and at a top that is no saddle. On a conductor's layer the same fits are used, and are less sure, since they were made on insulators. They're corrected there by half of their mean miss on the clean face, for that precursor or else for others. Every site is taken to cover 0.2 nm², to match the calculated one, to ignore its neighbours and to trap each molecule that strikes it while it's empty. Desorption follows from that by detailed balance. “At once” marks a constant over kT/h, about 10¹³ s⁻¹, where this theory fails and no spread is given. A reaction's rate is how fast an unreacted site is converted for good, if that were its only reaction. A product can fall back until its by-product leaves, or until a further step uses it up, which is assumed to take a second. Only the time that a site spends unreacted is counted, unless a reaction's note says otherwise, so a rate can exceed that step's. A layer's group that leaves as a molecule counts as lost only once it's in the gas. An H atom that splits off an arriving molecule on a metal is assumed not to return. The rate includes the wait for a molecule, so it can't exceed the collisions, and methods that all reach that limit may still differ on the barrier. Tunnelling, other conformers and a weakly bound molecule's free gliding are left out, so the spread isn't the whole error. These are single steps on an ideal face, and not rates of growth.", "celsius": [150, 250, 350], "pressures_Pa": {"precursor": 10, "inhibitor": 100, "co-reactant": 100}}, "surfaces": {"Ru(0001)": {"is": "bare Ru(0001)", "work_function_eV": {"r²SCAN+rVV10": 5.15}}, "SiO₂": {"is": "amorphous SiO₂ with 4.1 OH per nm²", "note": "This is one patch of 1.5 nm² of one glass, whose sites differ from each other and from other patches'. It has strained small rings, and hollows about 5 Å deep.", "its_form_here": "These are the values of another form of the surface, 0.02 eV below the prepared one in r²SCAN+rVV10, to which it relaxed once a molecule was taken off.", "slab's_band_edges_from_the_vacuum_eV": {"r²SCAN+rVV10": {"highest_filled": -7.92, "lowest_empty": -1.73}, "HSE06-D3(BJ)": {"highest_filled": -8.86, "lowest_empty": -1.55}}}}, "precursor_on_the_clean_surfaces": {"Ru(0001)": {"cell": "1.01 nm², 64 atoms before the gas, 3×3 k-points and 540 eV", "doubts": ["Some of these results are doubtful; see the notes after them."], "whole_molecule": {"held_by": "10 bonds between its C and the face's Ru, 3 bonds between its Ru and the face's Ru and 1 bond between its O and the face's Ru", "shortest_distances_Å": {"its C to the face's Ru": 2.0, "its Ru to the face's Ru": 2.66, "its O to the face's Ru": 2.19}, "its_most_stretched_bond": "Ru–C, by 61%", "bader_charge_of_the_bound_molecule_e": -1.39, "binding_energy_eV": {"r²SCAN+rVV10": -4.17, "rev-vdW-DF2": -3.54, "optB88-vdW": -3.2, "spread": "0.97 eV (23%)"}, "vibrations": "calculated", "desorption": {"log10_prefactor_per_second_at_250_C": 18.9, "log10_rate_constant_per_second": {"r²SCAN+rVV10": [-32.3, -22.5, -15.8], "rev-vdW-DF2": [-24.7, -16.3, -10.7], "optB88-vdW": [-20.7, -13.1, -8.0], "spread": [11.6, 9.4, 7.8]}}}, "fastest_reaction_by_r²SCAN+rVV10_at_250_C": {"equation": "Ru(tmm)(CO)₃ → C₇H₅O₃Ru* + H*, by C–H scission", "doubts": ["Its top is the highest structure on the lowest way through all that DFT's search calculated, and may be no true saddle.", "Some of these results are doubtful; see the notes after them."], "sort": "scission of one of its C–H bonds", "lengths_at_its_top_Å": {"C–H, parting": 1.57}, "bader_charge_of_the_gas's_atoms_at_its_end_e": -1.74, "barrier_eV": {"r²SCAN+rVV10": 0.26, "rev-vdW-DF2": 0.26, "optB88-vdW": 0.31, "spread": "0.05 eV (19%)"}, "top_eV": {"r²SCAN+rVV10": -3.91, "rev-vdW-DF2": -3.27, "optB88-vdW": -2.89, "spread": "1.02 eV (26%)"}, "reaction_energy_eV": {"r²SCAN+rVV10": -4.55, "rev-vdW-DF2": -3.88, "optB88-vdW": -3.49, "spread": "1.06 eV (23%)"}, "vibrations": "calculated", "log10_prefactor_per_second_at_250_C": 13.1, "notes_on_the_results": {"doubts": ["An approximate top stands in for its transition state, so its rate is rough."]}}, "log10_rate_of_the_fastest_reaction_per_site_per_second": {"r²SCAN+rVV10": [4.2, 4.2, 4.1], "rev-vdW-DF2": [4.2, 4.2, 4.1], "optB88-vdW": [4.2, 4.2, 4.1], "spread": [0.0, 0.0, 0.0]}, "other_reactions": [{"equation": "Ru(tmm)(CO)₃ → Ru(tmm)(CO)₂* + CO*", "doubts": ["Some of these results are doubtful; see the notes after them."], "r²SCAN+rVV10": {"reaction_energy_eV": -4.26}, "notes_on_the_results": {"doubts": ["At 250 °C its product mostly falls back.", "Its top has no imaginary vibration among the atoms that were moved, so it's very flat, or needs more of the face to move.", "Its reaction energy is that of a lower form of the product, to which no way was calculated."]}}], "notes_on_the_results": {"doubts": ["The bound molecule has a bond far longer than in the gas (Ru–C, by 61%), so it's only loosely called whole. Its binding, and the barriers that count from it, are those of a molecule that has already opened or partly come apart."]}}, "SiO₂": {"cell": "1.45 nm², 101 atoms before the gas, 1×1 k-points and 540 eV", "whole_molecule": {"held_by": "1 hydrogen bond between its O and the face's H", "shortest_distances_Å": {"its O to the face's H": 2.04}, "bader_charge_of_the_bound_molecule_e": 0.04, "binding_energy_eV": {"r²SCAN+rVV10": -0.86, "rev-vdW-DF2": -0.73, "optB88-vdW": -1.06, "HSE06-D3(BJ)": -0.93, "ωB97M-V": -0.89, "spread": "0.33 eV (38%)"}, "vibrations": "calculated", "desorption": {"log10_prefactor_per_second_at_250_C": 17.6, "log10_rate_constant_per_second": {"r²SCAN+rVV10": [8.8, 10.5, 11.6], "rev-vdW-DF2": [10.3, 11.7, 12.7], "optB88-vdW": [6.3, 8.5, 9.9], "HSE06-D3(BJ)": [7.9, 9.8, 11.0], "ωB97M-V": [8.4, 10.2, 11.4], "spread": [4.0, 3.2, 2.8]}}}, "fastest_reaction_by_r²SCAN+rVV10_at_250_C": {"equation": "O–H* + Ru(tmm)(CO)₃ → O–Ru(CO)₃(tmm·H)*", "doubts": ["Some of these results are doubtful; see the notes after them."], "sort": "addition of the face's O–H to its tmm ligand and its Ru", "lengths_at_its_top_Å": {"O–H, parting": 1.51, "H–C, forming": 1.3, "Ru–O, forming": 3.41}, "bader_charge_of_the_gas's_atoms_at_its_end_e": 0.73, "barrier_eV": {"r²SCAN+rVV10": 1.03, "rev-vdW-DF2": 0.96, "optB88-vdW": 0.96, "HSE06-D3(BJ)": 1.05, "ωB97M-V": 1.02, "spread": "0.09 eV (9%)"}, "top_eV": {"r²SCAN+rVV10": 0.17, "rev-vdW-DF2": 0.24, "optB88-vdW": -0.1, "HSE06-D3(BJ)": 0.12, "ωB97M-V": 0.13, "spread": "0.34 eV (200%)"}, "reaction_energy_eV": {"r²SCAN+rVV10": -1.23, "rev-vdW-DF2": -1.05, "optB88-vdW": -1.39, "HSE06-D3(BJ)": -1.19, "ωB97M-V": -1.33, "spread": "0.34 eV (28%)"}, "vibrations": "calculated", "log10_prefactor_per_second_at_250_C": 12.0, "notes_on_the_results": {"doubts": ["By r²SCAN+rVV10 at 250 °C its product mostly falls back, so its rate rests on the assumed further step, and would be higher if that is quicker.", "Its reaction energy is that of a lower form of the product, to which no way was calculated."]}}, "log10_rate_of_the_fastest_reaction_per_site_per_second": {"r²SCAN+rVV10": [-3.4, -3.8, -5.5], "rev-vdW-DF2": [-4.3, -5.5, -6.9], "optB88-vdW": [-0.3, -2.2, -4.2], "HSE06-D3(BJ)": [-2.8, -4.1, -5.8], "ωB97M-V": [-3.0, -3.0, -4.6], "spread": [4.0, 3.3, 2.7]}, "other_reactions": [{"equation": "Ru(tmm)(CO)₃ → Ru(tmm)(CO)₂* + CO", "doubts": ["Some of these results are doubtful; see the notes after them."], "r²SCAN+rVV10": {"reaction_energy_with_the_by_product_in_the_gas_eV": 0.93}, "notes_on_the_results": {"doubts": ["Its saddle is very loose, or another motion's."]}}]}}, "inhibitor_on_the_clean_surfaces": {"Ru(0001)": {"cell": "1.01 nm², 64 atoms before the gas, 3×3 k-points and 540 eV", "whole_molecule": {"held_by": "7 bonds between its C and the face's Ru and 1 bond between its O and the face's Ru", "shortest_distances_Å": {"its C to the face's Ru": 2.13, "its O to the face's Ru": 2.17}, "its_most_stretched_bond": "O–C, by 12%", "bader_charge_of_the_bound_molecule_e": -0.91, "binding_energy_eV": {"r²SCAN+rVV10": -3.85, "rev-vdW-DF2": -3.34, "optB88-vdW": -3.06, "spread": "0.79 eV (21%)"}, "vibrations": "calculated", "desorption": {"log10_prefactor_per_second_at_250_C": 19.7, "log10_rate_constant_per_second": {"r²SCAN+rVV10": [-26.2, -17.4, -11.5], "rev-vdW-DF2": [-20.2, -12.6, -7.4], "optB88-vdW": [-16.9, -9.9, -5.1], "spread": [9.3, 7.5, 6.4]}}}, "fastest_reaction_by_r²SCAN+rVV10_at_250_C": {"equation": "benzaldehyde → C₇H₅O* + H*, by C–H scission", "doubts": ["Some of these results are doubtful; see the notes after them."], "sort": "scission of one of its C–H bonds", "lengths_at_its_top_Å": {"C–H, parting": 1.54}, "bader_charge_of_the_gas's_atoms_at_its_end_e": -1.18, "barrier_eV": {"r²SCAN+rVV10": 0.44, "rev-vdW-DF2": 0.46, "optB88-vdW": 0.54, "spread": "0.10 eV (23%)"}, "top_eV": {"r²SCAN+rVV10": -3.41, "rev-vdW-DF2": -2.88, "optB88-vdW": -2.53, "spread": "0.88 eV (26%)"}, "reaction_energy_eV": {"r²SCAN+rVV10": -3.93, "rev-vdW-DF2": -3.39, "optB88-vdW": -3.03, "spread": "0.90 eV (23%)"}, "vibrations": "calculated", "log10_prefactor_per_second_at_250_C": 13.1, "notes_on_the_results": {"doubts": ["By r²SCAN+rVV10 at 250 °C its H could return within a second, so its rate holds only if that H is carried off."]}}, "log10_rate_of_the_fastest_reaction_per_site_per_second": {"r²SCAN+rVV10": [5.4, 5.3, 5.3], "rev-vdW-DF2": [5.4, 5.3, 5.3], "optB88-vdW": [5.4, 5.3, 5.3], "spread": [0.0, 0.0, 0.0]}}, "SiO₂": {"cell": "1.45 nm², 101 atoms before the gas, 1×1 k-points and 540 eV", "whole_molecule": {"held_by": "2 hydrogen bonds between its O and the face's H", "shortest_distances_Å": {"its O to the face's H": 1.7}, "bader_charge_of_the_bound_molecule_e": 0.08, "binding_energy_eV": {"r²SCAN+rVV10": -1.34, "rev-vdW-DF2": -1.26, "optB88-vdW": -1.52, "HSE06-D3(BJ)": -1.42, "ωB97M-V": -1.31, "spread": "0.26 eV (19%)"}, "vibrations": "calculated", "desorption": {"log10_prefactor_per_second_at_250_C": 18.5, "log10_rate_constant_per_second": {"r²SCAN+rVV10": [3.9, 6.7, 8.6], "rev-vdW-DF2": [4.7, 7.4, 9.2], "optB88-vdW": [1.6, 4.9, 7.1], "HSE06-D3(BJ)": [2.9, 5.9, 7.9], "ωB97M-V": [4.1, 6.9, 8.8], "spread": [3.1, 2.5, 2.1]}}}, "fastest_reaction_by_r²SCAN+rVV10_at_250_C": {"equation": "O–H* + benzaldehyde → O–(benzaldehyde·H)*", "doubts": ["Some of these results are doubtful; see the notes after them."], "sort": "addition of the face's O–H across its C=O bond", "lengths_at_its_top_Å": {"O–H, parting": 2.07, "H–O, forming": 0.98, "C–O, forming": 2.31}, "bader_charge_of_the_gas's_atoms_at_its_end_e": 0.05, "barrier_eV": {"r²SCAN+rVV10": 1.45, "rev-vdW-DF2": 1.34, "optB88-vdW": 1.35, "HSE06-D3(BJ)": 1.52, "ωB97M-V": 1.54, "spread": "0.20 eV (14%)"}, "top_eV": {"r²SCAN+rVV10": 0.11, "rev-vdW-DF2": 0.07, "optB88-vdW": -0.18, "HSE06-D3(BJ)": 0.1, "ωB97M-V": 0.23, "spread": "0.41 eV (373%)"}, "reaction_energy_eV": {"r²SCAN+rVV10": -0.96, "rev-vdW-DF2": -0.83, "optB88-vdW": -1.01, "HSE06-D3(BJ)": -1.09, "ωB97M-V": -1.03, "spread": "0.26 eV (27%)"}, "vibrations": "calculated", "log10_prefactor_per_second_at_250_C": 12.9, "notes_on_the_results": {"doubts": ["By r²SCAN+rVV10 at 250 °C its product mostly falls back, so its rate rests on the assumed further step, and would be higher if that is quicker.", "Its reaction energy is that of a lower form of the product, to which no way was calculated."]}}, "log10_rate_of_the_fastest_reaction_per_site_per_second": {"r²SCAN+rVV10": [-6.2, -6.5, -7.2], "rev-vdW-DF2": [-6.9, -7.7, -7.7], "optB88-vdW": [-7.7, -6.6, -6.4], "HSE06-D3(BJ)": [-5.9, -5.3, -6.6], "ωB97M-V": [-5.9, -5.8, -7.1], "spread": [1.8, 2.4, 1.3]}, "other_reactions": [{"equation": "benzaldehyde → C₇H₆O*, with new covalent bonds", "r²SCAN+rVV10": {"reaction_energy_eV": -1.39}}]}}, "inhibitor_layers": {"Ru(0001)": {"form": "a layer of C₇H₅O from benzaldehyde, held by C–Ru and O–Ru bonds (benzaldehyde → C₇H₅O* + ½ H₂)", "molecules_in_the_cell": 4, "molecules_per_nm2": 2.5, "height_Å": 3.6, "bonds_to_the_face": {"O–Ru": {"for_each_molecule": 1.2, "mean_Å": 2.16}, "C–Ru": {"for_each_molecule": 7.2, "mean_Å": 2.27}}, "share_of_the_face_hidden_from_above": 0.9, "widest_opening_from_above_Å": 1.6, "widest_opening_with_one_missing_Å": 3.3, "energy_of_adding_the_first_eV": {"r²SCAN+rVV10": -3.29, "rev-vdW-DF2": -2.87, "optB88-vdW": -2.58, "spread": "0.71 eV (22%)"}, "loss_by_H₂": {"equation": "C₇H₅O* + H₂ → benzaldehyde + H*", "doubts": ["Some of these results are doubtful; see the notes after them."], "note": "Its top isn't given, as no sound one was located.", "reaction_energy_with_the_by_product_in_the_gas_eV": {"r²SCAN+rVV10": 2.53, "rev-vdW-DF2": 2.18, "optB88-vdW": 1.95, "spread": "0.58 eV (23%)"}, "vibrations": "calculated", "log10_rate_per_molecule_per_second": {"r²SCAN+rVV10": [-20.8, -14.9, -10.9], "rev-vdW-DF2": [-16.7, -11.5, -8.1], "optB88-vdW": [-13.9, -9.3, -6.2], "spread": [6.9, 5.6, 4.7]}, "notes_on_the_results": {"doubts": ["This is of H₂'s binding. The face has rearranged under the bound molecule, in that 1 of its Ru–O bonds parted. The binding includes that, and no barrier to it was searched for.", "The layer is crowded, in that its weakest molecule gains 1.9 eV less than a lone one in r²SCAN+rVV10. Any one molecule's loss can relieve that, so a fast loss may only thin the layer."]}}}, "SiO₂": {"form": "a layer of C₇H₇O from benzaldehyde, held by C–O bonds, in place of some of the face's H (benzaldehyde + H* → C₇H₇O*)", "molecules_in_the_cell": 5, "molecules_per_nm2": 3.4, "height_Å": 5.0, "bonds_to_the_face": {"C–O": {"for_each_molecule": 1.0, "mean_Å": 1.44}}, "hydrogen_bonds": {"its O–H to the face's O": {"for_each_molecule": 0.4, "mean_Å": 1.98}}, "share_of_the_face_hidden_from_above": 0.85, "widest_opening_from_above_Å": 2.9, "widest_opening_with_one_missing_Å": 3.8, "face's_protons_left_in_the_cell": {"O–H": 1}, "energy_of_adding_the_first_eV": {"r²SCAN+rVV10": -0.96, "rev-vdW-DF2": -0.82, "optB88-vdW": -1.01, "HSE06-D3(BJ)": -1.09, "ωB97M-V": -1.03, "spread": "0.27 eV (28%)"}, "notes_on_the_results": {"doubts": ["By r²SCAN+rVV10 this form wouldn't be taken up in 100 s at 100 Pa and then stay for a second, between 100 and 300 °C, so the layer may not form."]}}}, "precursor_on_a_full_layer": {"Ru(0001)": {"cell": "1.57 nm², with 152 atoms in the slab and its layer, 2×2 k-points and a cutoff of 540 eV", "whole_molecule": {"held_by": "no bond or hydrogen bond, going by distances", "shortest_distances_Å": {"its H to an inhibitor's H": 2.21}, "height_of_its_Ru_above_the_undisturbed_layer's_highest_heavy_atom_Å": 0.3, "bader_charge_of_the_bound_molecule_e": -0.01, "binding_energy_eV": {"r²SCAN+rVV10": -0.76, "rev-vdW-DF2": -0.61, "optB88-vdW": -0.86, "spread": "0.25 eV (33%)"}, "vibrations": "estimated", "desorption": {"log10_prefactor_per_second_at_250_C": 17.6, "log10_rate_constant_per_second": {"r²SCAN+rVV10": [9.8, 11.3, 12.3], "rev-vdW-DF2": [11.6, 12.7, "at once"], "optB88-vdW": [8.7, 10.4, 11.5], "spread": [2.9, 2.3, null]}}}, "fastest_reaction_by_r²SCAN+rVV10_at_250_C": {"equation": "[C₇H₅O]* + Ru(tmm)(CO)₃ → [C₇H₅O]Ru(tmm)(CO)₂* + CO, where the inhibitor's group is in square brackets", "doubts": ["Some of these results are doubtful; see the notes after them."], "sort": "an attack at a lone pair of the inhibitor's O", "lengths_at_its_top_Å": {"Ru–C, parting": 2.87, "Ru–O, forming": 2.83}, "barrier_eV": {"r²SCAN+rVV10": 1.78, "rev-vdW-DF2": 1.78, "optB88-vdW": 1.7, "spread": "0.08 eV (4%)"}, "top_eV": {"r²SCAN+rVV10": 1.02, "rev-vdW-DF2": 1.16, "optB88-vdW": 0.84, "spread": "0.32 eV (31%)"}, "reaction_energy_with_the_by_product_in_the_gas_eV": {"r²SCAN+rVV10": 0.72, "rev-vdW-DF2": 0.86, "optB88-vdW": 0.6, "spread": "0.26 eV (36%)"}, "desorption_barrier_of_the_by_product_eV": {"r²SCAN+rVV10": 0.21, "rev-vdW-DF2": 0.18, "optB88-vdW": 0.25, "spread": "0.07 eV (33%)"}, "vibrations": "estimated", "log10_prefactor_per_second_at_250_C": 12.8, "notes_on_the_results": {"doubts": ["Its saddle wasn't followed down to the reactants and the products."]}}, "log10_rate_of_the_fastest_reaction_per_site_per_second": {"r²SCAN+rVV10": [-12.7, -10.4, -8.8], "rev-vdW-DF2": [-14.3, -11.8, -10.0], "optB88-vdW": [-10.6, -8.7, -7.4], "spread": [3.7, 3.1, 2.6]}, "other_reactions": [{"equation": "Ru(tmm)(CO)₃ → C₇H₅O₃Ru* + H*, by C–H scission", "doubts": ["Some of these results are doubtful; see the notes after them."], "r²SCAN+rVV10": {"top_eV": 1.35, "reaction_energy_eV": 0.66}, "notes_on_the_results": {"doubts": ["The search moved inhibitors by up to 1.6 Å across the face, and the energies include that. No barrier to those moves was calculated, so the layer may block more than this shows."]}}]}, "SiO₂": "It wasn't calculated, since this layer isn't shown to stay at any of these temperatures, by any of the methods."}, "precursor_on_a_layer_with_one_molecule_missing": {"Ru(0001)": {"cell": "1.57 nm², with 139 atoms in the slab and its layer, 2×2 k-points and a cutoff of 540 eV", "whole_molecule": {"held_by": "no bond or hydrogen bond, going by distances", "shortest_distances_Å": {"its H to the face's Ru": 2.73}, "height_of_its_Ru_above_the_undisturbed_layer's_highest_heavy_atom_Å": 2.8, "bader_charge_of_the_bound_molecule_e": -0.06, "binding_energy_eV": {"rev-vdW-DF2": -0.65, "optB88-vdW": -0.87}, "vibrations": "estimated", "desorption": {"log10_prefactor_per_second_at_250_C": 17.6, "log10_rate_constant_per_second": {"r²SCAN+rVV10": [9.2, 10.9, 11.9], "rev-vdW-DF2": [11.1, 12.4, "at once"], "optB88-vdW": [8.6, 10.3, 11.5], "spread": [2.5, 2.1, null]}}}, "fastest_reaction_by_r²SCAN+rVV10_at_250_C": {"equation": "Ru(tmm)(CO)₃ → C₇H₅O₃Ru* + H*, by C–H scission", "doubts": ["Some of these results are doubtful; see the notes after them."], "sort": "scission of one of its C–H bonds", "lengths_at_its_top_Å": {"C–H, parting": 1.51}, "barrier_eV": {"r²SCAN+rVV10": 0.48, "rev-vdW-DF2": 0.61, "optB88-vdW": 0.83, "spread": "0.35 eV (73%)"}, "top_eV": {"r²SCAN+rVV10": -0.33, "rev-vdW-DF2": -0.04, "optB88-vdW": -0.03, "spread": "0.30 eV (91%)"}, "reaction_energy_eV": {"rev-vdW-DF2": -0.42, "optB88-vdW": -0.41}, "vibrations": "estimated", "log10_prefactor_per_second_at_250_C": 11.9, "notes_on_the_results": {"doubts": ["By r²SCAN+rVV10 at 250 °C its H could return within a second, so its rate holds only if that H is carried off."]}}, "log10_rate_of_the_fastest_reaction_per_site_per_second": {"r²SCAN+rVV10": [3.8, 2.8, 2.1], "rev-vdW-DF2": [0.4, 0.0, -0.2], "optB88-vdW": [1.0, 0.5, -0.2], "spread": [3.4, 2.8, 2.3]}, "other_reactions": [{"equation": "[C₇H₅O]* + Ru(tmm)(CO)₃ → [C₇H₅O]Ru(tmm)(CO)₂* + CO, where the inhibitor's group is in square brackets", "r²SCAN+rVV10": {"top_eV": 0.93}}], "notes_on_the_results": {"doubts": ["The whole precursor binds more strongly once it has entered between the inhibitors, which is listed as a reaction."]}}, "SiO₂": "It wasn't calculated, since this layer isn't shown to stay at any of these temperatures, by any of the methods."}, "comparison": {"about": "These are calculated steps on ideal slabs, and no forecast of whether or where a film grows, even where the methods agree. A rule that we built on such steps called 22 of 50 published cases of selective deposition rightly (44%), where always saying “no selectivity” gets 25. What follows comes from the same states as the rates above. The precursor's uptake is how often an empty site gains it for at least a second. Where the bound molecule stays that long, every collision is assumed to count, less any that a calculated saddle before that state turns back. Otherwise it's the collisions times the chance of its likeliest reaction that leaves its central atom there. It has a range where a product can fall back or carry that atom off, or where the whole molecule, if it ignored its neighbours, would fill most sites but leaves within a second, as the further step that uses that state up takes a second or no time. Where r²SCAN+rVV10 has a by-product leave within that second, its calculated exit is the further step, and gives no range. By our own criterion the inhibitor stays where a lone molecule takes the layer's form within 100 s at 100 Pa, and then can't return to the gas within a second. A form that loses an H to a metal, or an acidic one to a bare metallic nitride's N or a metal's adsorbed O (whose hop to the metal is assumed), stays instead unless it's over 0.2 eV uphill in free energy, with that H adsorbed or gone as H₂ at 0.1 Pa, and always where we lack the H's energy. The layer is then taken to be complete, unless heat removes one of its molecules, or takes one over the top of a scission on a metal (other than a β hydrogen's), within a second, which may only thin it, and the precursor then has no rate. Nor has it where a form that wouldn't last crosses such a top, or loses one of two fragments other than H, sooner than it returns to the gas. Otherwise, where no form stays the surface is taken to be clean, though a few molecules may still break there, and where only another form does, whose layer wasn't calculated, the precursor has no rate. A layer is full by our own cut-off on what a further molecule gains, and a missing molecule's site is as it was before the inhibitor came. Further bonds, cross-links and reactions of a molecule's leftover ligands are left out, and only a few sorts of loss were searched. A form that has given off a by-product is assumed not to return, though on a hydroxylated oxide it might, by taking a neighbouring OH's proton.", "the_inhibitor's_fate": {"Ru(0001)": {"note": "These leave out its decomposition, which has no calculated rate.", "r²SCAN+rVV10": ["stays unless it decomposes", "stays unless it decomposes", "stays unless it decomposes"], "rev-vdW-DF2": ["stays unless it decomposes", "stays unless it decomposes", "stays unless it decomposes"], "optB88-vdW": ["stays unless it decomposes", "stays unless it decomposes", "stays unless it decomposes"]}, "SiO₂": {"r²SCAN+rVV10": ["doesn't stay", "doesn't stay", "doesn't stay"], "rev-vdW-DF2": ["doesn't stay", "doesn't stay", "doesn't stay"], "optB88-vdW": ["doesn't stay", "doesn't stay", "doesn't stay"], "HSE06-D3(BJ)": ["reacts too slowly to stay", "doesn't stay", "doesn't stay"], "ωB97M-V": ["reacts too slowly to stay", "doesn't stay", "doesn't stay"]}}, "log10_of_the_precursor's_uptake_on_Ru(0001)_over_that_on_SiO₂": {"without the inhibitor": {"r²SCAN+rVV10": [7.6, 8.0, "7.0 to 9.6"], "rev-vdW-DF2": [8.5, "7.9 to 9.6", "7.5 to 11.0"], "optB88-vdW": [4.5, "4.7 to 6.4", "4.8 to 8.3"], "spread": [4.0, 3.3, 2.7]}}, "at_250_C": {"the inhibitor": "By r²SCAN+rVV10, on Ru(0001) the inhibitor stays unless it decomposes, and on SiO₂ it doesn't stay. On Ru(0001) no rate is given for the layer's loss by heat. The film's own surface is like Ru(0001), so in this model further doses of the inhibitor would fare on the film as they do there.", "without the inhibitor": "By r²SCAN+rVV10, on Ru(0001) the precursor binds by 4.2 eV and stays, and is assumed to be taken up at every collision, which is an upper limit, as any barrier on its way in is left out. On Ru(0001) its bound state already has a bond far longer than in the gas, and so is partly reacted. On SiO₂ the precursor is taken up by reacting (O–H* + Ru(tmm)(CO)₃ → O–Ru(CO)₃(tmm·H)*), at about 10^-4 s⁻¹. Its calculated uptake is at least tenfold faster on Ru(0001) by all 3 methods."}}, "run_times": {"about": "Measured hours of all the calculations that this pair draws on, most of which other records share. A card is a GPU.", "programs": ["dft", "dft", "PET-MAD-S 1.6.0", "simple-dftd3 1.7"], "r²SCAN+rVV10": {"core_hours": 2032.74, "card_hours": 0.06}, "rev-vdW-DF2": {"core_hours": 289.4}, "optB88-vdW": {"core_hours": 269.9}, "HSE06-D3(BJ)": {"core_hours": 1.47, "card_hours": 0.12}, "ωB97M-V": {"core_hours": 5.56, "card_hours": 0.27}, "searches, and other runs": {"core_hours": 564.66, "card_hours": 0.3}}}